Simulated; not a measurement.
{"formula": "C12H10CuN2O8", "space_group": "P-1", "property": "band gap", "method": {"name": "HSE06, without phonons or spin–orbit coupling", "program": "dft", "known_error": "In our tests on nine magnetic oxides of copper, HSE06's gap was always wider than the measured one, by 1.4 eV on average."}, "notes": ["Excitations within a partly filled d shell can absorb light far below this gap.", "Coordinates of k are in the reciprocal axes of the conventional cell.", "The remaining notes are on the crystal's structure and ground state.", "r²SCAN binds monovalent Cu in oxides too weakly against divalent Cu and the metal, by about 0.1 eV for each Cu atom in our test against measurement. So it makes Cu₂O unstable against CuO and Cu, though the real one is stable.", "r²SCAN+rVV10 can choose the wrong magnetic order, or give one to a crystal that really has none."], "structure": {"cell": {"a": 4.683, "b": 9.13, "c": 14.312, "alpha": 88.68, "beta": 82.49, "gamma": 75.4}, "sites": [["N", "2i", 0.1678, 0.1387, 0.3358], ["N", "2i", 0.3335, 0.6521, 0.779], ["H", "2i", 0.1009, 0.2678, 0.4084], ["H", "2i", 0.1148, 0.7981, 0.2688], ["H", "2i", 0.1972, 0.0581, 0.9617], ["H", "2i", 0.2761, 0.3324, 0.6809], ["H", "2i", 0.2972, 0.6593, 0.067], ["H", "2i", 0.3716, 0.1665, -0.0002], ["H", "2i", 0.3393, 0.5994, 0.4408], ["H", "2i", 0.4383, 0.1139, 0.5393], ["H", "2i", 0.4101, 0.3802, 0.011], ["H", "2i", 0.4704, 0.1705, 0.8486], ["Cu", "2i", 0.1205, 0.7613, 0.893], ["C", "2i", 0.0211, 0.4936, 0.8428], ["C", "2i", 0.071, 0.014, 0.3359], ["C", "2i", 0.1738, 0.9932, 0.5897], ["C", "2i", 0.1956, 0.8991, 0.2692], ["C", "2i", 0.2462, 0.525, 0.7671], ["C", "2i", 0.3415, 0.3988, 0.3667], ["C", "2i", 0.3565, 0.4321, 0.6885], ["C", "2i", 0.3848, 0.1632, 0.2714], ["C", "2i", 0.423, 0.9178, 0.2029], ["C", "2i", 0.435, 0.5303, 0.3784], ["C", "2i", 0.4669, 0.3052, 0.2846], ["C", "2i", 0.4755, 0.9489, 0.8005], ["O", "2i", 0.0743, 0.6209, 0.1606], ["O", "2i", 0.064, 0.407, 0.0902], ["O", "2i", 0.1435, 0.3648, 0.432], ["O", "2i", 0.2099, 0.1168, 0.0174], ["O", "2i", 0.2629, 0.1181, 0.5902], ["O", "2i", 0.2648, 0.9362, 0.8663], ["O", "2i", 0.2838, 0.8878, 0.5328], ["O", "2i", 0.4084, 0.6965, 0.0114]], "relaxed_in": "r²SCAN+rVV10", "starting_structure": "a measured one from the Crystallography Open Database"}, "values": {"band_gap_eV": 2.96, "gap_type": "direct", "valence_top_at": "zone-boundary point k = (0.5, 0, 0.5)", "conduction_bottom_at": "zone-boundary point k = (0.5, 0, 0.5)", "least_direct_gap_eV": 2.96, "sizes_of_the_largest_moments_within_atomic_spheres_μB": {"Cu": 0.75}}, "ground_state": {"method": "r²SCAN+rVV10", "program": "dft", "energy_above_hull_meV_per_atom": 168, "band_gap_eV": 1.71, "magnetic_order": "antiferromagnetic"}, "notes_on_the_results": {"notes": ["The conduction bands are as low at the zone-boundary point k = (0.5, 0, 0), to within 0.01 eV.", "The remaining notes are on the crystal's structure and ground state.", "Its volume ends 6% smaller than in the measured structure from which it began. The calculation leaves out thermal and zero-point expansion."]}, "run_times": {"this_property": ["HSE06 single point with band energies (66 atoms, 18 k-points, bands at 6 k-points, spin-polarised): 5.9 min on 32 vCPUs (Intel Xeon)."]}}